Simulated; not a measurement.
{"formula": "La2Cu3Ga4Sn", "space_group": "P-4m2", "property": "electric field gradients and quadrupole couplings", "method": {"name": "r²SCAN", "program": "dft", "known_error": "In our tests on 74 crystals, 83 quadrupole couplings of various elements lay typically 10% from the measured ones, and within 25% four times in five, though small ones can be far off."}, "notes": ["The gradients are for atoms at rest. Vzz is the tensor's principal value of largest size. A coupling is the size of eQVzz/h, for the isotope's tabulated quadrupole moment Q (Stone, IAEA, INDC(NDS)-0833, 2021). A site's number counts its element's sites in the structure's order.", "Spin–orbit coupling is left out, which can move the gradients at and beside Sn. In our tests it moved some heavy elements' by next to nothing, and Bi's in Bi₂Se₃ by over half."], "caution": "Some of these results are doubtful; see the notes after them.", "structure": {"cell": {"a": 4.283, "c": 10.595}, "sites": [["La", "2g", 0, 0.5, 0.2647], ["Cu", "1a", 0, 0, 0], ["Cu", "2g", 0, 0.5, 0.6197], ["Ga", "1c", 0.5, 0.5, 0.5], ["Ga", "1d", 0, 0, 0.5], ["Ga", "2g", 0, 0.5, 0.8459], ["Sn", "1b", 0.5, 0.5, 0]], "relaxed_in": "r²SCAN", "starting_structure": "a calculated one from the Alexandria database"}, "values": {"sites": {"La": {"Vzz_1e21_V_per_m2": 7.09, "asymmetry": 0.73, "isotope": "139La", "quadrupole_coupling_size_MHz": 35.3, "highest_NQR_line_MHz": 7.14}, "Cu1": {"Vzz_1e21_V_per_m2": -2.92, "asymmetry": 0.0, "Vzz_axis": "along c", "isotope": "63Cu", "quadrupole_coupling_size_MHz": 15.6, "highest_NQR_line_MHz": 7.78}, "Cu2": {"Vzz_1e21_V_per_m2": 0.42, "asymmetry": 0.39, "Vzz_axis": "along c (towards a neighbouring Ga)", "isotope": "63Cu", "quadrupole_coupling_size_MHz": 2.25, "highest_NQR_line_MHz": 1.15}, "Ga1": {"Vzz_1e21_V_per_m2": -6.2, "asymmetry": 0.0, "isotope": "69Ga", "quadrupole_coupling_size_MHz": 25.7, "highest_NQR_line_MHz": 12.8}, "Ga2": {"Vzz_1e21_V_per_m2": -5.92, "asymmetry": 0.0, "isotope": "69Ga", "quadrupole_coupling_size_MHz": 24.5, "highest_NQR_line_MHz": 12.2}, "Ga3": {"Vzz_1e21_V_per_m2": 3.38, "asymmetry": 0.05, "isotope": "69Ga", "quadrupole_coupling_size_MHz": 14.0, "highest_NQR_line_MHz": 7.0}, "Sn": {"Vzz_1e21_V_per_m2": -9.33, "asymmetry": 0.0}}}, "ground_state": {"method": "r²SCAN", "program": "dft", "energy_above_hull_meV_per_atom": 41, "magnetic_order": "none"}, "notes_on_the_results": {"notes": ["At Cu2, a coarser mesh of k-points changes the gradient by 8%.", "By Löwdin's projections, Cu1's d orbitals hold 9.73 electrons, and dxy + dx²−y² − (dxz + dyz)/2 − dz² is +0.02, with z along the axis of Vzz; Cu2's d orbitals hold 9.67 electrons, and dxy + dx²−y² − (dxz + dyz)/2 − dz² is 0.00, with z along the axis of Vzz. These counts move charge from anions to cations, so they compare only between sites with like neighbours, and to about 0.03 electron. A positive imbalance makes Vzz more positive, but uneven p orbitals, which aren't counted, often outweigh it.", "At La, Ga1, Ga2, Ga3 and Sn, a coarser mesh of k-points may change the gradient by up to a quarter, or by 0.04 × 10²¹ V/m² where it is small."]}, "run_times": {"this_property": ["r²SCAN single point with electric field gradients (10 atoms, 1,960 k-points): 43 s on 16 vCPUs (AMD EPYC).", "r²SCAN single point with electric field gradients (10 atoms, 968 k-points): 65 s on 4 vCPUs (AMD EPYC).", "r²SCAN single point (10 atoms, 432 k-points): 50 s on 4 vCPUs (AMD EPYC).", "Together these used 19 vCPU-minutes."]}}